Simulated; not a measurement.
{"material": "amorphous PTaO₅ on 4H-SiC", "family": "amorphous insulators on GaN and silicon carbide", "design": {"channel": "4H-SiC", "host": "P", "guest": "Ta", "share": 0.5, "nitrogen": 0}, "what": "one cell of amorphous PTaO₅", "formula": "Ta15O75P15", "method": "Quenched from the melt with the learned potential PET-MAD, which also gave the vibrations, and relaxed with its cell in r²SCAN (our DFT code). The gap with vibrations is from one snapshot, so its difference from the gap at rest is noisy. A gap is at Γ. It passes over one filled level for every 20 anions, and up to as many empty ones that are spread over fewer than ten atoms. The optical permittivity is from r²SCAN in VASP.", "check_against_measurements": {"summary": "Barriers for holes were compared with 18 photoemission values from three groups, mostly of simple oxides on GaN. A change of insulator within one group's values was 0.63 eV off, against 1.03 eV for predicting no change, but among the metal oxides alone it was hardly better than predicting no change. Barriers for electrons failed the same check (1.6 eV off, no better than no change), and oxynitrides, the interface's own dipole and the other properties are unchecked.", "properties": {"barrier for holes": {"bar": "missed, with an error in a change of 0.63 eV, where 0.5 was allowed and predicting no change gives 1.03", "least_change_taken_as_resolved": "0.65 eV"}}, "failed": {"barrier for electrons": "an error in a change of 1.63 eV, against a bar of 0.50 and 1.60 for predicting no change"}}, "known_limit": "Against 12 measured cases on GaN and SiC, ten of this method's conduction edges were within about 0.8 eV, as often high as low. MgO's was about 3 eV too low, and that of an oxide of Al and Ti 1.5 eV too high. So a change in the barrier for electrons between insulators was no better than predicting none.", "caveats": ["By our own rule, a cell is partly crystallised if its cations' strongest Bragg peak is over half a perfect crystal's. Glassy ones have 0.15 to 0.4 of it, and some lie between.", "The hybrid's gaps of these glasses can miss those of real films by about 2 eV either way. Silica's is 9.9 eV against a measured 8.9 (Afanas'ev and Stesmans, 2000), and MgO's barriers on GaN are 2.3 eV for holes and 0.1 for electrons, against a measured 1.2 and 2.8 (Supardan and colleagues, 2019)."], "quench_ps": 14.4, "partly_crystallised": false, "density_g_cm3": 3.879, "optical_permittivity_zz": 2.642, "gap_ev": {"r2scan": 3.726, "hse06": 4.811, "dielectric_dependent_pbe0": 6.813, "dielectric_dependent_pbe0_with_vibrations": 6.713}, "cations": {"P": {"anions_around": 4.0, "median_bond_angstrom": 1.538}, "Ta": {"anions_around": 5.8, "median_bond_angstrom": 1.993}}, "largest_force_left_ev_angstrom": 0.051, "structure_from_learned_potential": {"lattice_angstrom": [[12.351, 0.0, 0.0], [0.0, 12.351, 0.0], [0.0, 0.0, 12.351]], "sites_fractional": [["O", 0.3248, 0.2322, 0.2659], ["O", 0.9745, 0.4458, 0.9062], ["O", 0.0772, 0.2249, 0.1144], ["O", 0.6168, 0.2162, 0.7443], ["O", 0.1772, 0.3596, 0.9937], ["O", 0.4009, 0.8731, 0.7818], ["O", 0.467, 0.9572, 0.2106], ["O", 0.5816, 0.5691, 0.2869], ["Ta", 0.8179, 0.1009, 0.2627], ["O", 0.4406, 0.2746, 0.66], ["Ta", 0.3461, 0.7237, 0.7572], ["O", 0.2084, 0.2702, 0.7965], ["O", 0.595, 0.9841, 0.407], ["Ta", 0.7049, 0.347, 0.688], ["O", 0.5159, 0.7695, 0.3296], ["O", 0.4144, 0.45, 0.5346], ["P", 0.8169, 0.1114, 0.625], ["O", 0.2179, 0.6148, 0.0523], ["O", 0.4449, 0.2597, 0.8594], ["O", 0.3084, 0.6144, 0.4794], ["P", 0.2695, 0.2859, 0.3622], ["P", 0.296, 0.9345, 0.7403], ["Ta", 0.4671, 0.2896, 0.1989], ["O", 0.8228, 0.3517, 0.8024], ["O", 0.6259, 0.7999, 0.5479], ["O", 0.918, 0.3602, 0.1409], ["Ta", 0.247, 0.0108, 0.9937], ["O", 0.2408, 0.83, 0.6917], ["O", 0.7396, 0.6031, 0.4726], ["O", 0.1508, 0.2601, 0.3771], ["P", 0.3834, 0.9099, 0.1333], ["O", 0.3447, 0.4557, 0.8965], ["O", 0.1496, 0.6149, 0.2409], ["O", 0.2835, 0.15, 0.975], ["O", 0.9801, 0.4472, 0.3227], ["O", 0.3956, 0.9479, 0.0122], ["P", 0.016, 0.4683, 0.4393], ["O", 0.9152, 0.1201, 0.5448], ["O", 0.0397, 0.7127, 0.0947], ["P", 0.051, 0.9901, 0.3359], ["O", 0.7922, 0.4095, 0.424], ["O", 0.7169, 0.0464, 0.5675], ["O", 0.2306, 0.9537, 0.8536], ["O", 0.2411, 0.6609, 0.8409], ["Ta", 0.0316, 0.3668, 0.0378], ["P", 0.4097, 0.5722, 0.5398], ["P", 0.5121, 0.2837, 0.7602], ["O", 0.8403, 0.0663, 0.7305], ["O", 0.2772, 0.4116, 0.3321], ["O", 0.9274, 0.5441, 0.4946], ["Ta", 0.486, 0.3051, 0.5032], ["O", 0.0865, 0.0658, 0.431], ["Ta", 0.6127, 0.8907, 0.2649], ["Ta", 0.0321, 0.2034, 0.4797], ["O", 0.0128, 0.3241, 0.7414], ["O", 0.575, 0.4036, 0.1638], ["O", 0.0948, 0.0381, 0.0373], ["O", 0.0927, 0.065, 0.2355], ["O", 0.7309, 0.131, 0.3925], ["O", 0.1771, 0.415, 0.6525], ["O", 0.0608, 0.5057, 0.1014], ["O", 0.7811, 0.2333, 0.6194], ["Ta", 0.3375, 0.5927, 0.9559], ["P", 0.9399, 0.3435, 0.8414], ["O", 0.1164, 0.2205, 0.6124], ["O", 0.572, 0.3975, 0.7673], ["O", 0.4374, 0.6806, 0.8735], ["O", 0.3842, 0.7864, 0.1403], ["O", 0.9617, 0.2585, 0.9301], ["O", 0.5125, 0.6168, 0.4933], ["P", 0.8046, 0.5045, 0.5014], ["O", 0.9203, 0.0958, 0.1343], ["O", 0.1211, 0.5275, 0.4428], ["O", 0.7662, 0.2398, 0.221], ["O", 0.6171, 0.3616, 0.5611], ["O", 0.3959, 0.6163, 0.6559], ["O", 0.0074, 0.3622, 0.5027], ["O", 0.5585, 0.1593, 0.4998], ["Ta", 0.8521, 0.3551, 0.2758], ["O", 0.7147, 0.8059, 0.3395], ["O", 0.5039, 0.3241, 0.3548], ["P", 0.0432, 0.1078, 0.1272], ["O", 0.597, 0.7968, 0.1443], ["Ta", 0.2536, 0.5627, 0.3406], ["O", 0.3719, 0.6113, 0.2704], ["O", 0.9248, 0.0038, 0.3292], ["O", 0.5361, 0.1726, 0.1718], ["O", 0.4332, 0.5928, 0.0734], ["O", 0.7179, 0.9999, 0.2156], ["Ta", 0.6276, 0.7151, 0.4381], ["P", 0.6454, 0.0786, 0.4654], ["Ta", 0.5026, 0.6776, 0.1835], ["P", 0.6395, 0.5057, 0.1933], ["O", 0.6333, 0.5926, 0.1063], ["P", 0.1427, 0.3123, 0.7001], ["O", 0.928, 0.2289, 0.3501], ["O", 0.3308, 0.2634, 0.4668], ["O", 0.3057, 0.0334, 0.6777], ["O", 0.7863, 0.4705, 0.6194], ["O", 0.7536, 0.4716, 0.2252], ["P", 0.1099, 0.6215, 0.1181], ["O", 0.0945, 0.8813, 0.3368], ["Ta", 0.3087, 0.3062, 0.936], ["O", 0.2661, 0.9552, 0.1476], ["O", 0.3829, 0.3195, 0.0677]]}, "structure_after_r2scan": {"lattice_angstrom": [[12.245, -0.024, -0.392], [-0.024, 12.314, -0.246], [-0.392, -0.246, 12.448]], "sites_fractional": [["O", 0.3269, 0.2312, 0.2583], ["O", 0.0065, 0.4392, 0.9152], ["O", 0.0724, 0.2129, 0.1324], ["O", 0.6242, 0.2347, 0.733], ["O", 0.1854, 0.3097, 0.9978], ["O", 0.3643, 0.8606, 0.7738], ["O", 0.4624, 0.9555, 0.2139], ["O", 0.5963, 0.5749, 0.2923], ["Ta", 0.8101, 0.1069, 0.2543], ["O", 0.4444, 0.3025, 0.6541], ["Ta", 0.3169, 0.7048, 0.7558], ["O", 0.2206, 0.2605, 0.7905], ["O", 0.5948, 0.9955, 0.4022], ["Ta", 0.7136, 0.3682, 0.6876], ["O", 0.5204, 0.772, 0.3359], ["O", 0.4071, 0.4714, 0.5072], ["P", 0.8258, 0.1334, 0.6174], ["O", 0.1933, 0.6412, 0.0457], ["O", 0.4581, 0.2725, 0.8504], ["O", 0.3233, 0.6493, 0.4724], ["P", 0.2692, 0.2838, 0.3521], ["P", 0.248, 0.9098, 0.7426], ["Ta", 0.4735, 0.2838, 0.2031], ["O", 0.8369, 0.3696, 0.8027], ["O", 0.6519, 0.8166, 0.5492], ["O", 0.9289, 0.3679, 0.1386], ["Ta", 0.2384, 0.9984, 0.993], ["O", 0.1955, 0.7988, 0.698], ["O", 0.7554, 0.6118, 0.4746], ["O", 0.1541, 0.2444, 0.3651], ["P", 0.3722, 0.9006, 0.1418], ["O", 0.3235, 0.4442, 0.9134], ["O", 0.1663, 0.6234, 0.2441], ["O", 0.2947, 0.1257, 0.9569], ["O", 0.991, 0.4578, 0.3242], ["O", 0.38, 0.9209, 0.0181], ["P", 0.0319, 0.4769, 0.4419], ["O", 0.9168, 0.1417, 0.536], ["O", 0.0008, 0.6545, 0.114], ["P", 0.0379, 0.982, 0.3373], ["O", 0.8047, 0.4173, 0.419], ["O", 0.7252, 0.0645, 0.5572], ["O", 0.1995, 0.925, 0.8615], ["O", 0.2168, 0.6252, 0.8242], ["Ta", 0.0474, 0.3475, 0.0456], ["P", 0.4184, 0.5928, 0.5365], ["P", 0.5218, 0.3032, 0.7558], ["O", 0.8582, 0.0921, 0.7218], ["O", 0.2619, 0.4074, 0.3238], ["O", 0.9451, 0.55, 0.5007], ["Ta", 0.4882, 0.3231, 0.4995], ["O", 0.0829, 0.061, 0.4306], ["Ta", 0.6117, 0.8913, 0.2673], ["Ta", 0.039, 0.2066, 0.4704], ["O", 0.0207, 0.3148, 0.7457], ["O", 0.5799, 0.3992, 0.1737], ["O", 0.088, 0.0342, 0.0366], ["O", 0.0843, 0.0432, 0.2356], ["O", 0.7278, 0.1464, 0.3818], ["O", 0.1788, 0.4196, 0.6707], ["O", 0.1135, 0.4772, 0.1128], ["O", 0.7834, 0.2533, 0.6142], ["Ta", 0.3094, 0.588, 0.9579], ["P", 0.9538, 0.3446, 0.8443], ["O", 0.1241, 0.2244, 0.607], ["O", 0.586, 0.4155, 0.7723], ["O", 0.4034, 0.6831, 0.8854], ["O", 0.3693, 0.7793, 0.1615], ["O", 0.9604, 0.2554, 0.928], ["O", 0.5289, 0.6334, 0.5123], ["P", 0.8201, 0.5116, 0.5015], ["O", 0.9116, 0.0869, 0.1303], ["O", 0.1385, 0.5375, 0.4514], ["O", 0.7699, 0.2475, 0.2071], ["O", 0.6174, 0.3904, 0.5629], ["O", 0.3968, 0.6173, 0.6561], ["O", 0.0288, 0.3683, 0.4962], ["O", 0.564, 0.1783, 0.4928], ["Ta", 0.8615, 0.363, 0.2675], ["O", 0.7207, 0.8124, 0.3421], ["O", 0.503, 0.3396, 0.3547], ["P", 0.0361, 0.0948, 0.1311], ["O", 0.5853, 0.7912, 0.1481], ["Ta", 0.264, 0.5616, 0.3464], ["O", 0.3858, 0.5921, 0.2784], ["O", 0.9128, 0.0075, 0.3258], ["O", 0.547, 0.1661, 0.1954], ["O", 0.4119, 0.5918, 0.0766], ["O", 0.7086, 0.9999, 0.2111], ["Ta", 0.6422, 0.7247, 0.4427], ["P", 0.6482, 0.0956, 0.456], ["Ta", 0.4965, 0.6722, 0.1891], ["P", 0.6418, 0.5063, 0.1969], ["O", 0.6161, 0.5847, 0.1075], ["P", 0.1476, 0.3116, 0.7022], ["O", 0.9314, 0.2342, 0.3425], ["O", 0.3349, 0.2702, 0.4592], ["O", 0.2377, 0.0073, 0.6814], ["O", 0.8042, 0.4795, 0.6171], ["O", 0.7623, 0.48, 0.2187], ["P", 0.1079, 0.6051, 0.1261], ["O", 0.0706, 0.8695, 0.3415], ["Ta", 0.3176, 0.287, 0.9306], ["O", 0.2589, 0.9553, 0.1509], ["O", 0.4004, 0.2975, 0.0619]]}, "run_times": ["r²SCAN and HSE06 on the channel's crystal in our DFT code (8 atoms): 8 s on 16 vCPUs (Intel Xeon).", "melt, quench and vibrations of the glass with PET-MAD, 6 runs (105 atoms): 805 to 1,474 s each on 4 vCPUs (AMD EPYC, Intel Xeon).", "r²SCAN relaxation of the glass in our DFT code, 6 runs (105 atoms): 225 to 546 s each on 16 vCPUs (AMD EPYC, Intel Xeon).", "levels of the glass in our DFT code, once with HSE06 and twice with dielectric-dependent PBE0, 6 runs (105 atoms): 241 to 330 s each on 16 vCPUs (AMD EPYC).", "melt and quench of the insulator on the channel with PET-MAD, 10 runs (278 atoms): 673 to 1,725 s each on 16 vCPUs (AMD EPYC, Intel Xeon).", "r²SCAN relaxation of the stack in our DFT code, 10 runs (374 atoms): 181 to 528 s each on 16 vCPUs (AMD EPYC, Intel Xeon)."]}